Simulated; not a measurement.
{"formula": "Ba6ZnGa2", "space_group": "Immm", "property": "relaxed structure and formation energy", "method": {"name": "r²SCAN", "program": "dft", "known_error": "On alloys and other crystals with few anions or none in our tests, it missed measured formation enthalpies by 0.05 eV per atom and volumes by 1.5% on average. Its competing phases and elements may have used any of our builds. Put on one zero, their energies agreed within 0.13 meV per atom in nine of ten, but about one magnetic run in fifty ended in another state."}, "notes": ["The hull is built from a list of measured and predicted phases of these elements, in the same method. Most of those were relaxed by a learned potential and then loosely by DFT, which in a few left the potential's cell as it was.", "The states at the Fermi level are averaged over about 0.1 eV.", "A label such as Ba1 counts that element's sites, in the structure's order.", "The formation energy is relative to bcc Ba, hcp Zn and α-Ga.", "Our list of phases has no other structure of this formula, so none was compared.", "r²SCAN can give a metal moments that are too large, or that the real one lacks, and can choose the wrong order."], "caution": "Some of these results are doubtful; see the notes after them.", "structure": {"cell": {"a": 11.654, "b": 11.254, "c": 12.084}, "sites": [["Ba", "8l", 0, 0.319, 0.3333], ["Ba", "8m", 0.1845, 0, 0.2423], ["Ba", "8n", 0.1732, 0.2693, 0], ["Zn", "2a", 0, 0, 0], ["Zn", "2c", 0.5, 0.5, 0], ["Ga", "4e", 0.3397, 0, 0], ["Ga", "4j", 0.5, 0, 0.3968]], "relaxed_in": "r²SCAN", "before_relaxation": {"source": "a calculated one from the Alexandria database", "space_group": "Immm", "cell": {"a": 11.225, "b": 11.553, "c": 11.934}, "sites": [["Ba", "8l", 0, 0.2909, 0.3263], ["Ba", "8m", 0.212, 0, 0.2493], ["Ba", "8n", 0.1737, 0.256, 0], ["Zn", "2a", 0, 0, 0], ["Zn", "2c", 0.5, 0.5, 0], ["Ga", "4e", 0.3761, 0, 0], ["Ga", "4j", 0.5, 0, 0.3935]]}}, "values": {"formation_energy_eV_per_atom": -0.214, "energy_above_hull_meV_per_atom": 59, "cohesive_energy_eV_per_atom": 2.37, "band_gap_eV": 0.0, "states_at_fermi_level_per_eV_per_atom": 0.89, "unenhanced_sommerfeld_coefficient_mJ_per_K2_per_mol_of_atoms": 2.09, "density_g_per_cm3": 4.31, "volume_Å3_per_atom": 44.03, "magnetic_order": "ferrimagnetic", "kind_of_order_is_decided_in_this_method": false, "net_moment_μB_per_formula_unit": 0.21, "dimensions_of_bonding": 3, "is_polar": false, "nearest_neighbours_Å": {"Ga–Ga": 2.49, "Ba–Ga": 3.42, "Ba–Zn": 3.63}, "neighbours": {"Ba1": "3 Ga (2 at 3.42 and 1 at 3.45 Å), 10 Ba at 4.03 to 4.54 Å and 1 Zn at 4.12 Å", "Ba2": "2 Ga at 3.44 and 4.12 Å, 2 Zn at 3.63 and 3.78 Å and 9 Ba at 4.22 to 4.38 Å", "Ba3": "3 Ga (2 at 3.52 and 1 at 3.60 Å), 1 Zn at 3.64 Å and 9 Ba at 4.04 to 4.54 Å", "Zn1": "8 Ba (4 at 3.63 and 4 at 3.64 Å)", "Zn2": "8 Ba (4 at 3.78 and 4 at 4.12 Å)", "Ga1": "8 Ba (4 at 3.42, 2 at 3.44 and 2 at 3.60 Å)", "Ga2": "1 Ga at 2.49 Å and 8 Ba (2 at 3.45, 4 at 3.52 and 2 at 4.12 Å)"}, "shortest_distances_of_other_pairs_Å": {"Zn–Ga": 3.96}, "lowest_mixture_of_other_formulas": [{"formula": "Ba8Ga7", "space_group": "P2_13", "share_of_atoms": 0.476, "formation_energy_eV_per_atom": -0.468, "structure_is_from": "the Materials Project"}, {"formula": "Ba2Zn", "space_group": "I4/mmm", "share_of_atoms": 0.333, "formation_energy_eV_per_atom": -0.149, "structure_is_from": "the Materials Project"}, {"formula": "Ba", "share_of_atoms": 0.191}], "energy_above_that_mixture_meV_per_atom": 59}, "notes_on_the_results": {"notes": ["DFT reaches this structure both by itself and after a learned potential has taken the relaxation's first steps. No distortion of lower symmetry was looked for, except any that an order of spins or orbitals brings, so the crystal may be unstable against one.", "The crystal's relaxation moved far from the starting structure.", "The magnetic order is undecided, since the orders that were compared may have ended in different structures or states.", "Relaxing the crystal in its magnetic order failed or led to another order, so its structure is not its own minimum."]}, "run_times": {"relaxation_and_ground_state": ["The learned potential PET-MAD, first guess at the structure, which DFT may not use (18 atoms): 11 s on 4 vCPUs (Intel Xeon).", "r²SCAN single point, 2 runs (18 atoms, 16 k-points, spin-polarised): 2.0 to 2.8 min each on 4 vCPUs (Intel Xeon).", "r²SCAN single point, 6 runs (light settings): from 12 s (18 atoms, 72 k-points) to 1.9 min (72 atoms, 16 k-points, spin-polarised) on 16 vCPUs (AMD EPYC), summing to 4.7 min.", "r²SCAN relaxation, 8 runs (spin-polarised): from 42 s (18 atoms, 3×3×3 k-mesh, 7 steps) to 13 min (72 atoms, 15 k-points, 8 steps) on 16 vCPUs, summing to 42 min.", "r²SCAN relaxation, out of memory (72 atoms, 15 k-points, spin-polarised): 6 s on 32 vCPUs (Intel Xeon).", "r²SCAN single point (72 atoms, 30 k-points, spin-polarised): 3.6 h on 32 vCPUs (Intel Xeon).", "r²SCAN single point with band energies (72 atoms, 30 k-points, bands at 39 k-points, spin-polarised): 12 min on 16 vCPUs (AMD EPYC).", "Together these used 132 vCPU-hours."]}}